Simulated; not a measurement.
{"formula": "SrCaRh2Si2", "space_group": "P4mm", "property": "relaxed structure and formation energy", "method": {"name": "r²SCAN", "program": "dft", "known_error": "On alloys and other crystals with few anions or none in our tests, it missed measured formation enthalpies by 0.05 eV per atom and volumes by 1.5% on average. Its competing phases and elements may have used any of our builds. Put on one zero, their energies agreed within 0.13 meV per atom in nine of ten, but about one magnetic run in fifty ended in another state."}, "notes": ["A learned potential took the relaxation's first steps, and DFT finished it. No distortion of lower symmetry was looked for, except any that an order of spins or orbitals brings, so the crystal may be unstable against one.", "The hull is built from a list of measured and predicted phases of these elements, in the same method. Most of those were relaxed by a learned potential and then loosely by DFT, which in a few left the potential's cell as it was.", "In our tests the cohesive energies of 22 transition metals missed by 0.4 eV per atom on average, and a compound carries its elements' errors in proportion.", "The states at the Fermi level are averaged over about 0.1 eV.", "A label such as Si1 counts that element's sites, in the structure's order.", "The formation energy is relative to fcc Sr (ferromagnetic in r²SCAN, unlike the real metal; the moments lower that metal by about 8 meV per Sr atom), fcc Ca, fcc Rh and diamond Si.", "Our list of phases has no other structure of this formula, so none was compared."], "structure": {"cell": {"a": 4.074, "c": 8.057}, "sites": [["Sr", "1a", 0, 0, 0], ["Ca", "1b", 0.5, 0.5, 0.3701], ["Rh", "2c", 0.5, 0, 0.6657], ["Si", "1a", 0, 0, 0.5096], ["Si", "1b", 0.5, 0.5, 0.8187]], "relaxed_in": "r²SCAN", "before_relaxation": {"source": "a calculated one from the Open Quantum Materials Database", "space_group": "P4mm", "cell": {"a": 4.112, "c": 7.792}, "sites": [["Sr", "1a", 0, 0, 0], ["Ca", "1b", 0.5, 0.5, 0.3556], ["Rh", "2c", 0.5, 0, 0.6576], ["Si", "1a", 0, 0, 0.4925], ["Si", "1b", 0.5, 0.5, 0.8193]]}}, "values": {"formation_energy_eV_per_atom": -0.857, "energy_above_hull_meV_per_atom": 19, "cohesive_energy_eV_per_atom": 4.87, "band_gap_eV": 0.0, "states_at_fermi_level_per_eV_per_atom": 0.45, "unenhanced_sommerfeld_coefficient_mJ_per_K2_per_mol_of_atoms": 1.06, "density_g_per_cm3": 4.84, "volume_Å3_per_atom": 22.29, "magnetic_order": "none", "dimensions_of_bonding": 3, "is_polar": true, "nearest_neighbours_Å": {"Rh–Si": 2.38, "Ca–Si": 3.09, "Sr–Si": 3.23}, "neighbours": {"Sr": "4 Si at 3.23 Å, 4 Rh at 3.38 Å, 4 Sr at 4.07 Å and 4 Ca at 4.15 Å [2 more Si at 3.95 to 4.11 Å]", "Ca": "4 Si at 3.09 Å, 4 Rh at 3.13 Å, 4 Ca at 4.07 Å and 4 Sr at 4.15 Å [1 more Si at 3.61 Å]", "Rh": "4 Si (2 at 2.38 and 2 at 2.39 Å), 4 Rh at 2.88 Å, 2 Ca at 3.13 Å and 2 Sr at 3.38 Å", "Si1": "4 Rh at 2.39 Å and 4 Ca at 3.09 Å", "Si2": "4 Rh at 2.38 Å and 4 Sr at 3.23 Å"}, "shortest_distances_of_other_pairs_Å": {"Si–Si": 3.81}, "lowest_mixture_of_other_formulas": [{"formula": "SrRhSi", "space_group": "P4/nmm", "share_of_atoms": 0.5, "formation_energy_eV_per_atom": -0.847, "structure_is_from": "OQMD"}, {"formula": "Ca3Rh2Si2", "space_group": "Pbcm", "share_of_atoms": 0.292, "formation_energy_eV_per_atom": -0.804, "structure_is_from": "Alexandria"}, {"formula": "CaRh2Si2", "space_group": "I4/mmm", "share_of_atoms": 0.208, "formation_energy_eV_per_atom": -1.046, "structure_is_from": "the Materials Project"}], "energy_above_that_mixture_meV_per_atom": 19}, "notes_on_the_results": {"notes": ["No lower state came from starting with parallel spins."]}, "run_times": {"relaxation_and_ground_state": ["The learned potential PET-MAD, first guess at the structure, which DFT may not use (6 atoms): 11 s on 4 vCPUs (AMD EPYC).", "r²SCAN single point, 5 runs (6 atoms): from 7 s (216 k-points, light settings) to 16 s (648 k-points) on 4 vCPUs (AMD EPYC), summing to 58 s.", "r²SCAN relaxation, 2 runs (6 atoms, 294 k-points): 15 s (2 steps) and 23 s (8 steps) on 4 vCPUs (AMD EPYC).", "r²SCAN single point with band energies (6 atoms, 384 k-points, bands at 160 k-points): 17 s on 4 vCPUs (AMD EPYC).", "Together these used 8.3 vCPU-minutes."]}}